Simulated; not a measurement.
{"formula": "La2RuAl3", "space_group": "P6_3/mmc", "property": "electric field gradients and quadrupole couplings", "method": {"name": "r²SCAN", "program": "dft", "known_error": "In our tests on 74 crystals, 83 quadrupole couplings of various elements lay typically 10% from the measured ones, and within 25% four times in five, though small ones can be far off."}, "notes": ["The gradients are for atoms at rest. Vzz is the tensor's principal value of largest size. A coupling is the size of eQVzz/h, for the isotope's tabulated quadrupole moment Q (Stone, IAEA, INDC(NDS)-0833, 2021)."], "caution": "Some of these results are doubtful; see the notes after them.", "structure": {"cell": {"a": 5.721, "c": 8.956}, "sites": [["La", "4f", "1/3", "2/3", 0.0485], ["Ru", "2a", 0, 0, 0], ["Al", "6h", 0.8441, 0.6882, 0.25]], "relaxed_in": "r²SCAN", "starting_structure": "a calculated one from the Alexandria database"}, "values": {"sites": {"La": {"Vzz_1e21_V_per_m2": 10.3, "asymmetry": 0.0, "isotope": "139La", "quadrupole_coupling_size_MHz": 51.3, "highest_NQR_line_MHz": 11.0}, "Ru": {"Vzz_1e21_V_per_m2": 2.84, "asymmetry": 0.0, "isotope": "101Ru", "quadrupole_coupling_size_MHz": 31.6, "highest_NQR_line_MHz": 9.47}, "Al": {"Vzz_1e21_V_per_m2": -2.22, "asymmetry": 0.14, "Vzz_axis": "along c", "isotope": "27Al", "quadrupole_coupling_size_MHz": 7.86, "highest_NQR_line_MHz": 2.35}}}, "ground_state": {"method": "r²SCAN", "program": "dft", "energy_above_hull_meV_per_atom": 0, "magnetic_order": "none"}, "notes_on_the_results": {"notes": ["By Löwdin's projections, Al's p orbital along the axis of Vzz holds 0.82 electrons, and the two across it 0.71 each on average. These counts move charge from anions to cations, so they compare only between sites with like neighbours, and to about 0.03 electron. In our tests an imbalance of under 0.2 electron followed the gradient poorly.", "At La and Ru, a coarser mesh of k-points may change the gradient by up to a quarter, or by 0.04 × 10²¹ V/m² where it is small."]}, "run_times": {"this_property": ["r²SCAN single point with electric field gradients (12 atoms, 847 k-points): 8 s on 16 vCPUs (AMD EPYC).", "r²SCAN single point with electric field gradients (12 atoms, 486 k-points): 17 s on 4 vCPUs (AMD EPYC).", "r²SCAN single point (12 atoms, 486 k-points): 25 s on 4 vCPUs (AMD EPYC).", "Together these used 4.9 vCPU-minutes."]}}